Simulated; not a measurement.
{"formula": "LiAuO2", "space_group": "I4_122", "property": "spin–orbit splittings at the band edges", "method": {"name": "r²SCAN with spin–orbit coupling", "program": "dft", "known_error": "In our tests on 11 semiconductors with no atom heavier than tellurium, r²SCAN's split-off energies were typically 5% under the measured ones (in Carrier and Wei, arXiv:cond-mat/0403409), while its gaps are usually too narrow, and its spin splittings have had only one test against measurement (Sakano et al., arXiv:1205.3005)."}, "notes": ["The bands, and so the gap, were made self-consistent with spin–orbit coupling, with no atom moved.", "Coordinates of k are in the reciprocal axes of the conventional cell.", "The remaining notes are on the crystal's structure and ground state.", "In our tests on compounds of Rh, Ir, Pd, Pt or Au with oxygen or a halogen, the gap in r²SCAN was typically 30 to 50% narrower than HSE06's, which may itself be too wide.", "With spin–orbit coupling a gap in r²SCAN is usually too narrow, so it needn't be nearer the real one than the gap without."], "caution": "The crystal's structure or ground state is in some doubt; see the notes after the results.", "values": {"r²SCAN_gap_without_the_coupling_eV": 1.97, "r²SCAN_gap_with_the_coupling_eV": 1.78, "valence_top_at": "near k = (0.22, 0.01, 0.98)", "conduction_bottom_at": "near k = (0.36, 0, 1)", "valence_spin_splitting_meV": 140, "conduction_spin_splitting_meV": 220}, "structure": {"cell": {"a": 4.211, "c": 10.593}, "sites": [["Li", "4a", 0, 0, 0], ["Au", "4b", 0, 0, 0.5], ["O", "8f", 0.7538, 0.25, 0.125]], "relaxed_in": "r²SCAN", "starting_structure": "a calculated one from the Materials Project"}, "ground_state": {"method": "r²SCAN", "program": "dft", "energy_above_hull_meV_per_atom": 17, "magnetic_order": "none"}, "notes_on_the_results": {"notes": ["Without the coupling, neither edge is a threefold level that lies clear of the other bands, so no split-off energy is given.", "Spins at the valence edge: the band's two branches lie 139 meV apart. The edge is a valley away from the k-points at which time reversal makes them meet, so it has no linear coefficient. Of such points the band comes nearest to the edge at the zone-boundary point k = (0, 0, 1), 37 meV lower, near which its branches part by 2αk, with α of 0.53 eV Å along [0 0 1] and 0.30 across it.", "Spins at the conduction edge: the band's two branches lie 224 meV apart. The edge is a valley away from the k-points at which time reversal makes them meet, so it has no linear coefficient. Of such points the band comes nearest to the edge at the zone-boundary point k = (0.5, 0, 0.5), 393 meV higher, near which its branches part by 2αk, with α of 0.91 eV Å roughly along [1 0 −1], 0.39 roughly along [1 0 0], and 0.27 at right angles to both.", "The remaining notes are on the crystal's structure and ground state.", "The crystal lies 17 meV per atom above another structure of this formula, one built by analogy with a form of LiAgO₂, in space group P4_2/mmc."]}, "run_times": {"this_property": ["r²SCAN+SOC single point with band energies (8 atoms, 128 k-points, with a search for the band edges over many further k-points): 10 s on 16 vCPUs (AMD EPYC)."]}}